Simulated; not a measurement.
{"guest": "Ge", "face": "RhAl(110)", "about": "Ge in place of Rh, from the face inwards. That bears on whether it gathers at the face of a growing film of RhAl, or is buried in it. The face was cut from the crystal with a = 2.99 Å, with Al and Rh outermost.", "method": "Plane-wave PAW DFT in VASP 6.6.1, with its usual datasets at 450 eV. rev-vdW-DF2 made the structures, from the proposals of the learned potential PET-MAD. RPBE, BEEF-vdW and r²SCAN+rVV10 are single points on those, with all lengths scaled to each one's own lattice. The face is an ideal one, in a small cell with no other defect, and energies are electronic unless they say otherwise. The slab is Al36Rh36, 10.7 Å thick with its lowest 24 atoms held, in a cell of 0.76 nm² by 24.1 Å. Its k-mesh is 3×3 for structures and 4×4 shifted for energies, which are extrapolated from a Gaussian smearing of 0.2 eV, and have a dipole correction. The slab's runs have no spin, and each state was tested for a magnet from one start in rev-vdW-DF2. Against rev-vdW-DF2's, lengths are +1.1% in RPBE, +0.7% in BEEF-vdW, -0.5% in r²SCAN+rVV10. The guest is counted from solid Ge, and the atom that it replaces from solid Rh, which needn't be in equilibrium with this compound.", "search": "One Rh atom was replaced in each of 3 of its planes. At each site, PET-MAD relaxed 32 starts up to 1.5 Å off the site, and DFT the lowest one or two that stayed within 2.4 Å of it and left the other atoms on theirs. Any structure in which whole planes of the film had slid was set aside, even if lower, since these values are for the unfaulted film. The guest may be lower between the atoms, on top of the face, or where a neighbour has filled the site, none of which is sought here, and nor is any barrier.", "known_errors": ["Our check against measurements, mostly quoted ones, had only lone atoms in pure metals, with no halogen and only two on a lattice site. It added the interstitials' zero-point energies. For the deepest H's energy against the enthalpy of solution in the bulk, in 14 cases (H), rev-vdW-DF2 was off by a mean 0.11 eV (24% of their mean size), and by 21% in the changes between them, which met our mark. The first figure is 42% in RPBE, 52% in BEEF-vdW and 23% in r²SCAN+rVV10. For the face's state against the deepest, beside the enthalpy of segregation, in 15 cases (C, S, Si and H), rev-vdW-DF2 was off by a mean 0.29 eV (23% of their mean size), and by 56% in the changes between them, which missed our mark. The first figure is 25% in RPBE, 25% in BEEF-vdW and 30% in r²SCAN+rVV10. Those on a lattice site were off by 0.70 eV (50%) and 0.75 eV (79%), against measurements that we had marked beforehand as weak.", "In random samples, the differences between a case's states and tops moved by a mean 0.01 eV (1% of their mean size) and at most 0.10 eV, in 174 cases, with two more k-points each way in rev-vdW-DF2. Lone atoms' formation energies then moved by a mean 0.01 eV (1% of their mean size) and at most 0.14 eV, in 171 cases. The Bader charges' grid wasn't tested.", "Our DFT code, a second code with its own datasets, differed on the energies between states and tops by a mean 0.02 eV (1% of their mean size) and at most 0.14 eV, in 122 cases, and in r²SCAN+rVV10 by a mean 0.02 eV (1% of their mean size) and at most 0.15 eV, in 122 cases. It didn't repeat the formation energies.", "On lattice sites, a larger slab moved those differences in rev-vdW-DF2 by a mean 0.11 eV (13% of their mean size) and at most 0.53 eV, in 18 cases, and the formation energies by a mean 0.09 eV (5% of their mean size) and at most 0.59 eV, in 20 cases.", "Between the atoms, a larger slab moved those differences in rev-vdW-DF2 by a mean 0.08 eV (4% of their mean size) and at most 0.37 eV, in 9 cases, and the formation energies by a mean 0.05 eV (4% of their mean size) and at most 0.20 eV, in 9 cases.", "With three times the starts, on the same potential, 1 of 119 states and 1 of 15 tops were new or over 0.05 eV lower."], "sites": [{"site_under_the_outermost_atoms_Å": 0.2, "the_guest_lies": "in the site", "formation_energy_eV": {"rev-vdW-DF2": 1.41, "RPBE": 1.5, "BEEF-vdW": 1.55, "r²SCAN+rVV10": 1.56, "range": "0.15 eV, 10% of their mean size", "signs": "agree"}, "energy_over_that_at_4.3_Å_eV": {"rev-vdW-DF2": -2.24, "RPBE": -2.09, "BEEF-vdW": -2.14, "r²SCAN+rVV10": -2.42, "range": "0.33 eV, 15% of their mean size", "signs": "agree"}, "in_rev-vdW-DF2": {"move_off_the_site_Å": 0.4, "height_over_the_clean_face's_outermost_atoms_Å": 0.21, "nearest_neighbours_Å": {"Al": [2.72, 2.72, 2.75, 2.75, 2.89, 2.89], "Rh": [2.83, 2.83, 3.16, 3.16]}, "bader_charge_e": -0.6, "largest_move_of_a_film_atom_Å": 0.19, "it_and_its_neighbours_Å": "Ge 0.00 0.00 0.21; Al -1.58 -2.21 0.02; Al 1.58 2.21 0.02; Al -2.65 0.71 0.01; Al 2.65 -0.71 0.01; Rh -0.95 2.64 -0.17; Rh 0.95 -2.64 -0.17; Al -0.51 1.42 -2.25; Al 0.50 -1.42 -2.25; Rh 1.93 0.68 -2.20; Rh -1.93 -0.68 -2.20"}}, {"site_under_the_outermost_atoms_Å": 2.3, "the_guest_lies": "in the site", "formation_energy_eV": {"rev-vdW-DF2": 2.75, "RPBE": 2.82, "BEEF-vdW": 2.92, "r²SCAN+rVV10": 3.08, "range": "0.33 eV, 11% of their mean size", "signs": "agree"}, "energy_over_that_at_4.3_Å_eV": {"rev-vdW-DF2": -0.89, "RPBE": -0.78, "BEEF-vdW": -0.77, "r²SCAN+rVV10": -0.9, "range": "0.13 eV, 16% of their mean size", "signs": "agree"}, "in_rev-vdW-DF2": {"move_off_the_site_Å": 0.42, "height_over_the_clean_face's_outermost_atoms_Å": -1.83, "nearest_neighbours_Å": {"Rh": [2.61, 2.61, 2.96, 2.98], "Al": [2.67, 2.68, 2.68, 2.69, 2.76, 2.76, 2.87, 2.88]}, "bader_charge_e": -0.49, "largest_move_of_a_film_atom_Å": 0.43, "it_and_its_neighbours_Å": "Ge 0.00 0.00 -1.83; Rh 1.91 0.68 -0.19; Rh -1.91 -0.67 -0.19; Al -1.53 -2.16 -2.18; Al 1.53 2.17 -2.18; Al 2.56 -0.71 -2.18; Al -2.57 0.73 -2.19; Al 0.54 -1.52 0.40; Al -0.55 1.54 0.40; Al 0.49 -1.38 -4.30; Al -0.50 1.40 -4.30; Rh 0.98 -2.76 -2.24; Rh -0.98 2.78 -2.24"}}, {"site_under_the_outermost_atoms_Å": 4.3, "the_guest_lies": "in the site", "formation_energy_eV": {"rev-vdW-DF2": 3.64, "RPBE": 3.59, "BEEF-vdW": 3.69, "r²SCAN+rVV10": 3.98, "range": "0.39 eV, 10% of their mean size", "signs": "agree"}, "in_rev-vdW-DF2": {"move_off_the_site_Å": 0.16, "height_over_the_clean_face's_outermost_atoms_Å": -4.17, "nearest_neighbours_Å": {"Al": [2.66, 2.66, 2.66, 2.66, 2.67, 2.67, 2.74, 2.74], "Rh": [2.82, 2.82, 2.94, 2.95, 3.1, 3.1]}, "bader_charge_e": -0.81, "largest_move_of_a_film_atom_Å": 0.18, "it_and_its_neighbours_Å": "Ge 0.00 0.00 -4.17; Al -1.54 -2.17 -4.31; Al 1.53 2.17 -4.31; Al 0.52 -1.48 -2.02; Al -0.52 1.48 -2.02; Al 2.57 -0.71 -4.31; Al -2.57 0.72 -4.31; Al 0.50 -1.41 -6.47; Al -0.50 1.42 -6.47; Rh -1.96 -0.69 -2.26; Rh 1.96 0.69 -2.26; Rh 0.98 -2.77 -4.30; Rh -0.98 2.78 -4.30; Rh -2.00 -0.71 -6.43; Rh 2.00 0.71 -6.43"}}], "doubts": ["Some of these results are doubtful; see the notes after them."], "notes_on_the_results": {"doubts": ["The state at 2.3 Å isn't the lowest that was found. A structure with one of the film's atoms moved by over 1.5 Å lies 0.77 eV lower, in rev-vdW-DF2 on the structures' mesh, and such structures weren't sought for themselves."]}, "run_times": ["rev-vdW-DF2 single points on a crystal at several volumes in VASP, 3 runs (1 to 2 atoms): 361 to 756 s each on 16 vCPUs (AMD EPYC).", "RPBE single points on a crystal at several volumes in VASP, 3 runs (1 to 2 atoms): 27 to 40 s each on 16 vCPUs (AMD EPYC, Intel Xeon).", "BEEF-vdW single points on a crystal at several volumes in VASP, 3 runs (1 to 2 atoms): 242 to 414 s each on 16 vCPUs (AMD EPYC, Intel Xeon).", "r²SCAN+rVV10 single points on a crystal at several volumes in VASP, 3 runs (1 to 2 atoms): 82 to 207 s each on 16 vCPUs (AMD EPYC).", "a search with the learned potential PET-MAD, 4 runs (72 atoms): 47 to 76 s each on 16 vCPUs (AMD EPYC).", "rev-vdW-DF2 relaxation of a slab in VASP, with the learned potential PET-MAD choosing the steps, 6 runs (72 atoms): 937 to 1,812 s each on 16 vCPUs (AMD EPYC, Intel Xeon).", "rev-vdW-DF2 single point on a slab in VASP, with Bader's charges by critic2, 4 runs (72 atoms): 408 to 1,016 s each on 16 vCPUs (AMD EPYC, Intel Xeon).", "RPBE, BEEF-vdW and r²SCAN+rVV10 single points on a slab in VASP, 4 runs (72 atoms): 3,312 to 5,158 s each on 16 vCPUs (AMD EPYC).", "rev-vdW-DF2 test for spin in VASP, 4 runs (72 atoms): 3,383 to 9,857 s each on 16 vCPUs (AMD EPYC, Intel Xeon)."]}